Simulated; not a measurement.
{"material": "amorphous Zr₀.₈Si₀.₂O₂ on InP", "family": "amorphous insulators on silicon, germanium and other cubic channels", "design": {"channel": "InP", "host": "Zr", "guest": "Si", "share": 0.2, "nitrogen": 0}, "what": "one cell of amorphous Zr₀.₈Si₀.₂O₂", "formula": "Zr28O70Si7", "method": "Quenched from the melt with the learned potential PET-MAD, which also gave the vibrations, and relaxed with its cell in r²SCAN (our DFT code). The gap with vibrations is from one snapshot, so its difference from the gap at rest is noisy. A gap is at Γ. It passes over one filled level for every 20 anions, and up to as many empty ones that are spread over fewer than ten atoms. The optical permittivity is from r²SCAN in VASP.", "check_against_measurements": {"summary": "This method failed its check, against internal photoemission from one group on 12 channels and photoemission from seven groups on silicon. Between channels, a change in the insulator's conduction edge over the channel's valence edge was 0.68 eV off (root mean square), where 0.5 was allowed and predicting no change gives 0.70. A change of insulator was 0.69 eV off for electrons, against 0.64, and 0.87 for holes, against 0.92. Without silica, both were about twice as far off as predicting no change. Against internal photoemission, the conduction edges of insulators other than silica lay 0.5 eV too low on silicon, on average, and 0.5 eV too high on germanium. Barriers for holes were 0.7 eV too high on average, and Al₂O₃'s and HfO₂'s on silicon 0.9 to 2.3 eV too high. Nine of the alloy channels weren't compared, SiGe among them. The channel's gap, which the barrier for electrons subtracts, is unchecked, as are the density, the permittivity and the bonds.", "properties": {}}, "caveats": ["By our own rule, a cell is partly crystallised if its cations' strongest Bragg peak is over half a perfect crystal's. Glassy ones have 0.15 to 0.4 of it, and some lie between.", "The hybrid's gaps of these glasses can miss those of real films by about 2 eV either way. Silica's is 9.9 eV against a measured 8.9 (Afanas'ev and Stesmans, 2000)."], "quench_ps": 14.4, "partly_crystallised": false, "density_g_cm3": 4.404, "optical_permittivity_zz": 3.775, "gap_ev": {"r2scan": 4.271, "hse06": 5.359, "dielectric_dependent_pbe0": 6.272, "dielectric_dependent_pbe0_with_vibrations": 6.117}, "cations": {"Si": {"anions_around": 4.0, "median_bond_angstrom": 1.636}, "Zr": {"anions_around": 6.286, "median_bond_angstrom": 2.117}}, "largest_force_left_ev_angstrom": 0.038, "structure_from_learned_potential": {"lattice_angstrom": [[11.295, 0.0, 0.0], [0.0, 11.295, 0.0], [0.0, 0.0, 11.295]], "sites_fractional": [["O", 0.2164, 0.2297, 0.0996], ["O", 0.0035, 0.3515, 0.0212], ["O", 0.3178, 0.6711, 0.8759], ["O", 0.0579, 0.1554, 0.2823], ["O", 0.6408, 0.8054, 0.8594], ["O", 0.4518, 0.342, 0.2843], ["O", 0.9915, 0.6593, 0.9508], ["Zr", 0.7054, 0.6425, 0.4659], ["Zr", 0.4123, 0.2304, 0.4245], ["O", 0.2898, 0.5861, 0.2767], ["Zr", 0.436, 0.6161, 0.1775], ["O", 0.1061, 0.1927, 0.839], ["O", 0.3542, 0.4641, 0.0803], ["Zr", 0.1877, 0.4895, 0.3697], ["Zr", 0.481, 0.5029, 0.5895], ["O", 0.219, 0.2934, 0.4036], ["Zr", 0.3995, 0.5077, 0.9083], ["O", 0.1716, 0.7912, 0.9837], ["O", 0.3173, 0.8645, 0.534], ["O", 0.6779, 0.836, 0.4258], ["Zr", 0.9366, 0.492, 0.9259], ["Zr", 0.8873, 0.0439, 0.9791], ["Zr", 0.5825, 0.9996, 0.8208], ["O", 0.5096, 0.1643, 0.0755], ["O", 0.8448, 0.8828, 0.0612], ["O", 0.2994, 0.4867, 0.5219], ["Zr", 0.142, 0.6608, 0.8445], ["O", 0.7136, 0.3436, 0.133], ["O", 0.7144, 0.0126, 0.9437], ["O", 0.1806, 0.9071, 0.7605], ["Si", 0.8356, 0.6262, 0.1869], ["O", 0.6593, 0.9293, 0.6678], ["O", 0.8161, 0.2757, 0.6507], ["O", 0.3629, 0.1342, 0.2496], ["Zr", 0.7584, 0.495, 0.7178], ["O", 0.8761, 0.1634, 0.1028], ["Si", 0.2289, 0.4594, 0.6491], ["O", 0.8304, 0.5208, 0.5467], ["O", 0.5499, 0.3977, 0.9109], ["Si", 0.5796, 0.8366, 0.3202], ["O", 0.1461, 0.4868, 0.8972], ["O", 0.6034, 0.4019, 0.6824], ["O", 0.8804, 0.1371, 0.8168], ["Zr", 0.0097, 0.8091, 0.0596], ["Zr", 0.6367, 0.3829, 0.2999], ["Zr", 0.4621, 0.0122, 0.1475], ["Si", 0.3367, 0.9435, 0.4167], ["O", 0.3742, 0.0669, 0.4879], ["O", 0.5084, 0.9386, 0.9832], ["O", 0.9918, 0.2369, 0.4888], ["Zr", 0.9775, 0.6211, 0.59], ["O", 0.7824, 0.584, 0.3122], ["Zr", 0.7853, 0.223, 0.4788], ["Zr", 0.0503, 0.1954, 0.6692], ["O", 0.8615, 0.5053, 0.1053], ["O", 0.0223, 0.7517, 0.7214], ["O", 0.6171, 0.9056, 0.1964], ["O", 0.1632, 0.5838, 0.6763], ["O", 0.0757, 0.587, 0.4515], ["O", 0.5469, 0.7003, 0.3033], ["O", 0.9538, 0.7052, 0.1938], ["O", 0.3496, 0.3047, 0.9118], ["Zr", 0.3444, 0.8385, 0.9585], ["Si", 0.0352, 0.8931, 0.7512], ["O", 0.3469, 0.4387, 0.7327], ["O", 0.7133, 0.6634, 0.6623], ["O", 0.8728, 0.7522, 0.5152], ["O", 0.4971, 0.5925, 0.7539], ["O", 0.4335, 0.1034, 0.7564], ["O", 0.3022, 0.988, 0.0665], ["Si", 0.7806, 0.2338, 0.7866], ["Zr", 0.4797, 0.28, 0.7667], ["O", 0.7966, 0.3542, 0.8626], ["O", 0.6084, 0.2324, 0.4184], ["O", 0.4293, 0.8763, 0.7737], ["O", 0.8053, 0.0543, 0.467], ["O", 0.4033, 0.778, 0.1105], ["O", 0.0454, 0.3825, 0.2976], ["Zr", 0.3895, 0.2823, 0.1195], ["O", 0.5772, 0.5057, 0.1863], ["O", 0.5186, 0.6084, 0.0001], ["Zr", 0.6613, 0.4905, 0.0206], ["O", 0.1792, 0.1008, 0.6211], ["Zr", 0.6772, 0.8377, 0.0277], ["O", 0.4331, 0.2957, 0.5848], ["O", 0.8117, 0.3203, 0.337], ["O", 0.7287, 0.6812, 0.1049], ["O", 0.5255, 0.6732, 0.5426], ["O", 0.9821, 0.9139, 0.8825], ["Zr", 0.1796, 0.062, 0.1894], ["Zr", 0.3106, 0.9886, 0.6652], ["Zr", 0.8035, 0.9106, 0.5622], ["Zr", 0.1672, 0.3089, 0.945], ["O", 0.0515, 0.9822, 0.0989], ["Si", 0.0783, 0.2608, 0.3741], ["O", 0.7643, 0.5651, 0.8899], ["O", 0.9595, 0.9676, 0.653], ["O", 0.6052, 0.4836, 0.451], ["O", 0.458, 0.9172, 0.3388], ["O", 0.6441, 0.1821, 0.7871], ["Zr", 0.5567, 0.7468, 0.7089], ["O", 0.2294, 0.9527, 0.3246], ["Zr", 0.893, 0.3197, 0.1685], ["O", 0.9428, 0.514, 0.7452], ["O", 0.1371, 0.3519, 0.6525]]}, "structure_after_r2scan": {"lattice_angstrom": [[10.965, -0.126, -0.172], [-0.126, 11.712, 0.046], [-0.172, 0.046, 11.369]], "sites_fractional": [["O", 0.2189, 0.2152, 0.0882], ["O", 0.9993, 0.3512, 0.0224], ["O", 0.3279, 0.6673, 0.8656], ["O", 0.0695, 0.1502, 0.2811], ["O", 0.6248, 0.787, 0.8651], ["O", 0.4531, 0.3321, 0.2853], ["O", 0.0026, 0.6501, 0.9637], ["Zr", 0.6981, 0.6554, 0.4602], ["Zr", 0.4105, 0.229, 0.4306], ["O", 0.2757, 0.5802, 0.2662], ["Zr", 0.4303, 0.6112, 0.1791], ["O", 0.1014, 0.2101, 0.8262], ["O", 0.348, 0.4449, 0.0781], ["Zr", 0.1778, 0.4868, 0.3683], ["Zr", 0.4901, 0.5017, 0.586], ["O", 0.2233, 0.2984, 0.401], ["Zr", 0.39, 0.4984, 0.911], ["O", 0.1726, 0.7919, 0.9642], ["O", 0.3193, 0.8731, 0.5382], ["O", 0.6774, 0.8357, 0.4187], ["Zr", 0.9372, 0.4931, 0.9335], ["Zr", 0.8863, 0.036, 0.9976], ["Zr", 0.5789, 0.0059, 0.8204], ["O", 0.5072, 0.1622, 0.0642], ["O", 0.8435, 0.8692, 0.0666], ["O", 0.301, 0.4948, 0.5155], ["Zr", 0.1413, 0.6545, 0.8425], ["O", 0.7, 0.3447, 0.1339], ["O", 0.7128, 0.9954, 0.9472], ["O", 0.1759, 0.935, 0.7657], ["Si", 0.8392, 0.6254, 0.1913], ["O", 0.6459, 0.9422, 0.6741], ["O", 0.846, 0.2298, 0.6536], ["O", 0.3688, 0.1299, 0.246], ["Zr", 0.738, 0.5041, 0.7392], ["O", 0.8678, 0.1585, 0.1161], ["Si", 0.232, 0.4739, 0.6419], ["O", 0.802, 0.5495, 0.5741], ["O", 0.5533, 0.4047, 0.9048], ["Si", 0.5744, 0.8361, 0.3145], ["O", 0.1606, 0.4841, 0.8975], ["O", 0.6128, 0.3876, 0.6726], ["O", 0.8768, 0.1415, 0.859], ["Zr", 0.0122, 0.8047, 0.0562], ["Zr", 0.636, 0.383, 0.3101], ["Zr", 0.4678, 0.0151, 0.1428], ["Si", 0.3383, 0.9455, 0.4187], ["O", 0.3817, 0.0669, 0.4834], ["O", 0.5055, 0.9383, 0.9825], ["O", 0.9927, 0.235, 0.4763], ["Zr", 0.9744, 0.6314, 0.593], ["O", 0.7887, 0.5931, 0.3196], ["Zr", 0.7879, 0.2054, 0.479], ["Zr", 0.0595, 0.2119, 0.655], ["O", 0.8612, 0.5041, 0.117], ["O", 0.0338, 0.7591, 0.7266], ["O", 0.615, 0.9015, 0.1935], ["O", 0.1646, 0.5907, 0.6722], ["O", 0.0588, 0.5634, 0.4579], ["O", 0.5411, 0.7024, 0.3029], ["O", 0.9622, 0.7028, 0.1919], ["O", 0.3466, 0.3075, 0.8955], ["Zr", 0.3501, 0.8322, 0.95], ["Si", 0.0316, 0.896, 0.7608], ["O", 0.3575, 0.4613, 0.7259], ["O", 0.721, 0.7457, 0.6335], ["O", 0.8927, 0.759, 0.5041], ["O", 0.5696, 0.5864, 0.7373], ["O", 0.4311, 0.1092, 0.757], ["O", 0.3041, 0.9723, 0.0762], ["Si", 0.7924, 0.2288, 0.789], ["Zr", 0.483, 0.2815, 0.7652], ["O", 0.8107, 0.3591, 0.8355], ["O", 0.6063, 0.2387, 0.4327], ["O", 0.4261, 0.8839, 0.7718], ["O", 0.7908, 0.0453, 0.4674], ["O", 0.4109, 0.7627, 0.098], ["O", 0.0427, 0.3713, 0.2878], ["Zr", 0.3927, 0.2742, 0.1218], ["O", 0.5735, 0.5062, 0.1998], ["O", 0.5091, 0.5946, 0.007], ["Zr", 0.6552, 0.4934, 0.0363], ["O", 0.1834, 0.1122, 0.6091], ["Zr", 0.6693, 0.8291, 0.0275], ["O", 0.4216, 0.2974, 0.5886], ["O", 0.8074, 0.3103, 0.3359], ["O", 0.725, 0.6747, 0.1086], ["O", 0.5161, 0.6695, 0.5421], ["O", 0.9727, 0.9073, 0.8887], ["Zr", 0.1838, 0.0556, 0.1898], ["Zr", 0.3074, 0.9979, 0.6646], ["Zr", 0.7996, 0.8988, 0.566], ["Zr", 0.1646, 0.3096, 0.9451], ["O", 0.0497, 0.9753, 0.1001], ["Si", 0.0824, 0.2565, 0.3655], ["O", 0.7649, 0.558, 0.9077], ["O", 0.947, 0.9611, 0.6626], ["O", 0.6007, 0.4898, 0.4454], ["O", 0.4553, 0.9149, 0.3368], ["O", 0.6483, 0.185, 0.791], ["Zr", 0.5576, 0.7619, 0.6991], ["O", 0.2241, 0.9528, 0.3285], ["Zr", 0.884, 0.3145, 0.1672], ["O", 0.9423, 0.5407, 0.7585], ["O", 0.1405, 0.3661, 0.6412]]}, "run_times": ["r²SCAN and HSE06 on the channel's crystal in our DFT code (8 atoms): 28 s on 16 vCPUs (AMD EPYC).", "melt, quench and vibrations of the glass with PET-MAD, 6 runs (105 atoms): 1,976 to 2,163 s each on 4 vCPUs (AMD EPYC).", "r²SCAN relaxation of the glass in our DFT code, 6 runs (105 atoms): 172 to 545 s each on 16 vCPUs (AMD EPYC, Intel Xeon).", "levels of the glass in our DFT code, once with HSE06 and twice with dielectric-dependent PBE0, 6 runs (105 atoms): 219 to 463 s each on 16 vCPUs (AMD EPYC, Intel Xeon).", "melt and quench of the insulator on the channel with PET-MAD, 10 runs (235 atoms): 772 to 1,192 s each on 16 vCPUs (AMD EPYC, Intel Xeon).", "r²SCAN relaxation of the stack in our DFT code, 10 runs (235 atoms): 245 to 734 s each on 16 vCPUs (AMD EPYC, Intel Xeon)."]}